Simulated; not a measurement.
{"formula": "La2Zn2In", "space_group": "Cmmm", "property": "optical response and colour of a metal", "method": {"name": "r²SCAN", "program": "dft", "known_error": "In our tests on 21 metals, its reflectance near 633 nm missed the measured one by 4 percentage points in the median, but by 19 to 28 in copper, TiN and AuAl₂, and in an earlier test by 38 in VN."}, "notes": ["The spectrum is that of independent particles, without local fields or spin–orbit coupling. The free electrons' damping isn't calculated, but taken as 0.1 eV. The transitions between bands are smeared by 0.1 eV, and their lifetimes, which would smooth peaks and dips, are left out.", "A reflectance is a flat surface's at normal incidence, and the colour is that of its mirror reflection in daylight. They and ε are means over polarisations. The film is free-standing and has that mean ε, and the sunlight is AM1.5G. The sphere is far smaller than the wavelength, and a value for a range is a mean over photon energy.", "These are the figures of the magnetic order that is given, and can change much with that order. The plasma energy and colour can be far off if the moments are false. r²SCAN misplaces the f levels of La, so the transitions from or to them are unreliable.", "The lowest plasmon is taken as the first energy at which ε₁ rises through zero with an ε₂ under 2, or under 5 if that zero is sharp. The strongest peak of energy loss can lie far higher. Over 8 eV ε₁ often grazes zero, so the plasmon can be many eV wide, and another zero could have counted. Its energy hasn't been tested against measurement."], "caution": "The crystal's structure or ground state is in some doubt; see the notes after the results.", "structure": {"cell": {"a": 4.593, "b": 14.288, "c": 3.946}, "sites": [["La", "4i", 0, 0.1225, 0], ["Zn", "4j", 0, 0.2966, 0.5], ["In", "2c", 0.5, 0, 0.5]], "relaxed_in": "r²SCAN", "starting_structure": "a calculated one from the Alexandria database"}, "values": {"unscreened_plasma_energy_of_free_electrons_eV": 3.65, "least_unscreened_plasma_energy_over_polarisations_eV": 3.2, "polarisation_of_plasmon_and_onset": "along c", "lowest_plasmon_eV": 12.04, "interband_onset_eV": null, "reflectance_percent": {"450 nm": 56, "550 nm": 58, "633 nm": 57, "650 nm": 56}, "permittivity_at_633_nm": {"ε1": -2.0, "ε2": 21}, "interband_ε2": {"0.5 eV": 58, "0.75 eV": 39, "1 eV": 26, "1.25 eV": 24, "1.5 eV": 21, "2 eV": 20, "3 eV": 8.6, "5 eV": 7.4}, "plasmonic_quality_−ε1/ε2_at_633_nm": 0.1, "colour_CIELAB": {"L*": 80, "a*": 0, "b*": 1, "C*": 1}, "sunlight_absorbed_by_an_opaque_piece_percent": 41, "daylight_through_a_10_nm_film_percent": 24, "width_of_hyperbolic_range_eV": 0.0, "absorption_of_a_small_sphere_in_water_um2_per_um3": {"400 to 700 nm": 20, "700 to 1350 nm": 6.2}, "mean_interband_ε2_from_800_to_2500_nm": 32}, "ground_state": {"method": "r²SCAN", "program": "dft", "energy_above_hull_meV_per_atom": 22, "magnetic_order": "ferromagnetic", "kind_of_order_is_decided_in_this_method": false}, "notes_on_the_results": {"notes": ["The free electrons' plasma energy is 3.65 eV (3.2 along a, 3.4 along b and 4.2 along c). The plasmon is given for light polarised along c, where the crystal conducts best. That polarisation's ε₁ first rises through zero at 3.19 eV, but with an ε₂ of 8.6 that is too damped to count as a plasmon. The lowest zero that is sharp, or has little loss, is the plasmon at 12.04 eV.", "For light polarised along c, the ε₂ of the transitions between bands is already over 1 at 0.3 eV, the lowest energy that is looked at, so no onset is given. A clear window, in which it stays under 1 just above the plasmon, is looked for only where the plasmon lies under 5 eV.", "At 633 nm, by axis, ε is −0.47 + 18i along a, 3.1 + 24i along b and −8.6 + 19i along c. Depending on the polarisation, it reflects 53% along a, 55% along b and 63% along c, a contrast of 10 points.", "The absorption of a small sphere of it in water has no strong, clear peak between 0.5 and 5 eV, but rises to 76 μm² per μm³ by 5 eV. The sphere's plasmon needs ε₁ near −3.5 and a small ε₂.", "From 3.75 eV to 4.78 eV, ε₁ is negative for one polarisation and positive for another, and that is the widest of several such stretches. But to count as hyperbolic it has to be larger in size than ε₂ in both, and no such range is 0.05 eV wide. Within that stretch it comes nearest at 4.36 eV, where ε is 2.8 + 7.7i along a, −3.5 + 7.5i along b and −1.1 + 7.4i along c.", "The remaining notes are on the crystal's structure and ground state.", "The magnetic order is undecided, since the lowest states are too close to rank with confidence. DFT often gives a metal weak moments that the real one lacks, so this one's may not be real."]}, "run_times": {"this_property": ["r²SCAN single point with independent-particle optics (5 atoms, 672 k-points, 336-point k-mesh for the optics, 92 bands, k·p interpolation between the k-points, spin-polarised): 2.5 min on 4 vCPUs (AMD EPYC)."]}}